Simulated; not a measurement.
{"material": "Pt₃Sn(111) on B-ended ReB₂(0001) (rhenium diboride structure)", "family": "metal films on borides", "design": {"metal": "Pt3Sn(111)", "substrate": "ReB2(0001):B"}, "interface": "Pt₃Sn(111) on B-ended ReB₂(0001) (rhenium diboride structure)", "metal_structure": "L1₂", "model": "A clean film on a clean face, at 0 K. It is strained to a common cell with at least six of its atoms to a layer, and never to a smaller one or a multiple of that, even where the two lattices match, so it usually meets the face at many different sites. The work of adhesion is the work to part them, or twice the metal's surface energy if that is less. The contact angle follows from it by the Young–Dupré equation.", "method": "r²SCAN+rVV10 with PAW at 450 eV, in the DFT code. The learned potential PET-MAD searched for the face's reconstruction and the film's placing, and DFT relaxed the lowest that it found, with the ceramic's lower half held and the film's outer layers rigid. There is no dipole correction. Each material's crystal and surface energy, and an insulator's band edges, were calculated once beforehand, and aren't among this design's timed runs.", "check_against_measurements": {"summary": "The work of adhesion was compared with published wetting, mostly read at second hand (Samsonov 1973, Passerone 2006 and 2007, and others). Nearly all is of liquid drops, whose works were divided by 0.78, the median ratio of the liquids' measured tensions to the calculated surface energies. On 18 pairs, changes were 1.21 J/m² off, against 1.36 for predicting none. All 18 were calculated to wet fully, though 13 were measured at over 90°, perhaps on oxidised faces. Each value is then twice the metal's surface energy, whatever the substrate. With one disputed pair, Cu on TiB₂, the method is no better than predicting no change. The height is unchecked. Those pairs are all on TiB₂, ZrB₂ and HfB₂, so the other borides are unchecked, as are films of Sb, Bi and compounds.", "properties": {"work of adhesion": {"bar": "missed, with an error in a change of 1.21 J/m² where at most 0.45 was allowed, and 55% of signs right where 80% were needed", "least_change_taken_as_resolved": "1.3 J/m²"}}}, "warnings": ["This face's ending names its highest atoms, or an ionic crystal's highest cation, which needn't make up its whole outer plane.", "To fit the cell, the film is strained by over 7% in one direction, far more than a thick film would hold. The work to part is that strained film's, while the metal's surface energy, which sets the contact angle and caps the work of adhesion, is the unstrained one.", "The film is perfectly ordered, and none of its elements is let gather at a face. Its contact angle is only formal."], "caution": "Some of these results are doubtful; see the notes after them.", "work_of_adhesion_J_per_m2": 2.26, "work_to_part_J_per_m2": 2.26, "work_to_part_before_sides_relax_J_per_m2": 3.22, "work_to_part_by_PET_MAD_J_per_m2": 1.64, "given_back_as_sides_relax_J_per_m2": {"film": 0.52, "ceramic": 0.44}, "contact_angle_degrees": 71, "metal_surface_energy_J_per_m2": 1.71, "ceramic_surface_energy_mean_of_both_faces_J_per_m2": 4.27, "first_layer_above_highest_ceramic_atom_angstrom": 1.49, "first_layer_to_nearest_ceramic_atom": {"Pt–Re": {"least_angstrom": 3.91, "mean_angstrom": 4.0, "film_atoms": 12, "film_atoms_near_the_least": 12, "near_means_within_angstrom": 0.35}, "Pt–B": {"least_angstrom": 2.11, "mean_angstrom": 2.2, "film_atoms": 12, "film_atoms_near_the_least": 12, "near_means_within_angstrom": 0.35}, "Sn–Re": {"least_angstrom": 4.28, "mean_angstrom": 4.33, "film_atoms": 4, "film_atoms_near_the_least": 4, "near_means_within_angstrom": 0.35}, "Sn–B": {"least_angstrom": 2.61, "mean_angstrom": 2.75, "film_atoms": 4, "film_atoms_near_the_least": 3, "near_means_within_angstrom": 0.35}}, "in_the_top_angstrom_of_a_cell_of_the_bare_face": "2 B", "area_angstrom2": 109.0, "film_principal_strains": [0.0659, -0.0816], "angle_as_laid_between_film_shortest_in_plane_bond_and_face_shortest_repeat_degrees": 12.2, "k_mesh": [3, 3, 1], "crystals": ["ReB₂ is indexed in P63/mmc, with a = 2.897 Å, c = 7.457 Å, as DFT relaxed it. It started from the Crystallography Open Database's entry 2310090, which PET-MAD relaxed first.", "Pt₃Sn is indexed in Pm-3m, with a = 4.010 Å, as DFT relaxed it. It started from the Crystallography Open Database's entry 1523555, which PET-MAD relaxed first."], "structure_relaxed_by_PET_MAD": {"cell_angstrom": [[-2.897, -10.036, 0.0], [10.14, -2.509, 0.0], [0.0, 0.0, 33.077]], "elements": ["Re", "Re", "Re", "Re", "Re", "Re", "Re", "Re", "Re", "Re", "Re", "Re", "Re", "Re", "Re", "B", "B", "B", "B", "B", "B", "B", "B", "B", "B", "B", "B", "B", "B", "B", "B", "B", "B", "B", "B", "B", "B", "B", "B", "B", "B", "B", "B", "B", "B", "Re", "Re", "Re", "Re", "Re", "Re", "Re", "Re", "Re", "Re", "Re", "Re", "Re", "Re", "Re", "B", "B", "B", "B", "B", "B", "B", "B", "B", "B", "B", "B", "B", "B", "B", "B", "B", "B", "B", "B", "B", "B", "B", "B", "B", "B", "B", "B", "B", "B", "Re", "Re", "Re", "Re", "Re", "Re", "Re", "Re", "Re", "Re", "Re", "Re", "Re", "Re", "Re", "B", "B", "B", "B", "B", "B", "B", "B", "B", "B", "B", "B", "B", "B", "B", "B", "B", "B", "B", "B", "B", "B", "B", "B", "B", "B", "B", "B", "B", "B", "Re", "Re", "Re", "Re", "Re", "Re", "Re", "Re", "Re", "Re", "Re", "Re", "Re", "Re", "Re", "B", "B", "B", "B", "B", "B", "B", "B", "B", "B", "B", "B", "B", "B", "B", "B", "B", "B", "B", "B", "B", "B", "B", "B", "B", "B", "B", "B", "B", "B", "Pt", "Pt", "Pt", "Pt", "Pt", "Pt", "Pt", "Pt", "Pt", "Pt", "Pt", "Pt", "Sn", "Sn", "Sn", "Sn", "Pt", "Pt", "Pt", "Pt", "Pt", "Pt", "Pt", "Pt", "Pt", "Pt", "Pt", "Pt", "Sn", "Sn", "Sn", "Sn", "Pt", "Pt", "Pt", "Pt", "Pt", "Pt", "Pt", "Pt", "Pt", "Pt", "Pt", "Pt", "Sn", "Sn", "Sn", "Sn", "Pt", "Pt", "Pt", "Pt", "Pt", "Pt", "Pt", "Pt", "Pt", "Pt", "Pt", "Pt", "Sn", "Sn", "Sn", "Sn"], "positions_angstrom": [[4.346, -9.2, 5.5], [1.448, -9.2, 5.5], [-1.449, -9.2, 5.5], [5.794, -6.691, 5.5], [2.897, -6.691, 5.5], [-0.0, -6.691, 5.5], [7.243, -9.2, 5.5], [7.243, -4.182, 5.5], [4.346, -4.182, 5.5], [1.448, -4.182, 5.5], [8.692, -6.691, 5.5], [5.794, -1.673, 5.5], [2.897, -1.673, 5.5], [-0.0, -1.673, 5.5], [5.794, -11.709, 5.5], [2.897, -8.364, 6.897], [-0.0, -8.364, 6.897], [7.243, -10.873, 6.897], [4.346, -5.854, 6.897], [1.449, -5.854, 6.897], [-1.449, -5.854, 6.897], [5.794, -8.364, 6.897], [5.794, -3.345, 6.897], [2.897, -3.345, 6.897], [-0.0, -3.345, 6.897], [7.243, -5.854, 6.897], [1.449, -10.873, 6.897], [1.449, -0.836, 6.897], [8.692, -3.345, 6.897], [4.346, -10.873, 6.897], [4.346, -9.2, 7.626], [1.448, -9.2, 7.626], [-1.449, -9.2, 7.626], [5.794, -6.691, 7.626], [2.897, -6.691, 7.626], [-0.0, -6.691, 7.626], [7.243, -9.2, 7.626], [7.243, -4.182, 7.626], [4.346, -4.182, 7.626], [1.448, -4.182, 7.626], [8.692, -6.691, 7.626], [5.794, -1.673, 7.626], [2.897, -1.673, 7.626], [-0.0, -1.673, 7.626], [5.794, -11.709, 7.626], [2.897, -8.364, 9.138], [-0.0, -8.364, 9.138], [7.243, -10.873, 9.138], [4.346, -5.854, 9.138], [1.449, -5.854, 9.138], [-1.449, -5.854, 9.138], [5.794, -8.364, 9.138], [5.794, -3.345, 9.138], [2.897, -3.345, 9.138], [-0.0, -3.345, 9.138], [7.243, -5.854, 9.138], [1.449, -10.873, 9.138], [1.449, -0.836, 9.138], [8.692, -3.345, 9.138], [4.346, -10.873, 9.138], [4.346, -9.2, 10.646], [1.449, -9.2, 10.646], [-1.449, -9.2, 10.646], [5.794, -6.691, 10.646], [2.897, -6.691, 10.646], [0.0, -6.691, 10.646], [7.243, -9.2, 10.646], [7.243, -4.182, 10.646], [4.346, -4.182, 10.646], [1.449, -4.182, 10.646], [8.692, -6.691, 10.646], [5.794, -1.673, 10.646], [2.897, -1.673, 10.646], [0.0, -1.673, 10.646], [5.794, -11.709, 10.646], [2.897, -8.364, 11.371], [0.0, -8.364, 11.371], [7.243, -10.873, 11.371], [4.346, -5.854, 11.371], [1.449, -5.854, 11.371], [-1.449, -5.854, 11.371], [5.794, -8.364, 11.371], [5.794, -3.345, 11.371], [2.897, -3.345, 11.371], [0.0, -3.345, 11.371], [7.243, -5.854, 11.371], [1.449, -10.873, 11.371], [1.449, -0.836, 11.371], [8.692, -3.345, 11.371], [4.346, -10.873, 11.371], [4.345, -9.201, 12.887], [1.447, -9.201, 12.894], [-1.447, -9.202, 12.893], [5.796, -6.691, 12.885], [2.899, -6.692, 12.885], [-0.0, -6.694, 12.891], [7.244, -9.201, 12.885], [7.244, -4.181, 12.887], [4.348, -4.181, 12.887], [1.45, -4.182, 12.888], [8.694, -6.692, 12.886], [5.795, -1.673, 12.892], [2.898, -1.672, 12.892], [0.002, -1.672, 12.889], [5.795, -11.71, 12.89], [2.894, -8.367, 14.391], [-0.005, -8.367, 14.404], [7.242, -10.875, 14.388], [4.347, -5.854, 14.382], [1.448, -5.858, 14.382], [-1.451, -5.856, 14.39], [5.792, -8.364, 14.382], [5.796, -3.346, 14.395], [2.899, -3.347, 14.388], [-0.0, -3.344, 14.386], [7.244, -5.856, 14.383], [1.447, -10.874, 14.392], [1.449, -0.839, 14.399], [8.692, -3.348, 14.389], [4.345, -10.874, 14.39], [4.344, -9.202, 15.085], [1.441, -9.209, 15.102], [-1.452, -9.206, 15.096], [5.796, -6.691, 15.09], [2.902, -6.693, 15.079], [-0.004, -6.696, 15.094], [7.238, -9.202, 15.077], [7.243, -4.188, 15.084], [4.347, -4.182, 15.085], [1.452, -4.181, 15.09], [8.692, -6.69, 15.087], [5.791, -1.668, 15.104], [2.903, -1.675, 15.103], [0.001, -1.674, 15.086], [5.794, -11.712, 15.094], [2.879, -8.37, 16.618], [-0.01, -8.368, 16.643], [7.249, -10.859, 16.607], [4.324, -5.849, 16.598], [1.461, -5.877, 16.594], [-1.468, -5.862, 16.615], [5.788, -8.384, 16.596], [5.795, -3.343, 16.627], [2.916, -3.333, 16.609], [0.006, -3.337, 16.606], [7.253, -5.856, 16.594], [1.444, -10.875, 16.617], [1.456, -0.855, 16.634], [8.694, -3.365, 16.615], [4.33, -10.871, 16.61], [2.912, -10.014, 18.293], [-0.028, -10.048, 18.313], [-2.909, -10.055, 18.248], [4.352, -7.52, 18.276], [1.427, -7.522, 18.275], [-1.456, -7.521, 18.327], [5.808, -10.048, 18.391], [5.823, -5.028, 18.352], [2.891, -5.038, 18.416], [0.019, -5.023, 18.142], [7.231, -7.511, 18.346], [4.36, -2.544, 18.316], [1.447, -2.557, 18.328], [8.681, -5.029, 18.514], [7.268, -2.485, 18.289], [1.434, -9.206, 18.229], [-1.473, -9.207, 18.219], [5.823, -11.699, 18.125], [2.904, -6.696, 18.177], [-0.021, -6.677, 18.248], [7.226, -9.187, 18.168], [4.359, -9.189, 18.16], [4.352, -4.211, 18.159], [1.468, -4.221, 18.104], [8.699, -6.694, 18.166], [5.784, -6.69, 18.108], [2.899, -1.702, 18.258], [-0.013, -1.693, 18.203], [7.258, -4.182, 18.111], [5.8, -1.664, 18.24], [1.539, -13.897, 20.327], [11.566, -10.831, 20.33], [6.829, -14.55, 20.458], [6.661, -9.319, 20.342], [4.146, -14.626, 20.244], [3.953, -9.239, 20.314], [9.427, -14.879, 20.395], [9.281, -9.479, 20.403], [3.731, -12.053, 20.363], [2.988, -6.217, 20.367], [9.049, -12.184, 20.379], [8.262, -6.992, 20.317], [5.549, -6.79, 20.663], [1.446, -10.894, 20.787], [10.953, -7.256, 20.65], [6.373, -11.902, 20.704], [4.056, -6.996, 22.924], [10.111, -13.633, 22.992], [9.256, -7.867, 22.838], [4.971, -12.422, 22.965], [6.668, -7.576, 22.956], [2.386, -12.232, 22.873], [11.647, -8.945, 22.835], [7.563, -13.042, 22.853], [6.08, -4.87, 22.817], [2.194, -9.266, 22.879], [11.258, -5.759, 22.91], [7.325, -10.25, 22.915], [4.758, -9.704, 22.906], [3.493, -4.271, 22.893], [9.813, -10.911, 22.848], [8.637, -5.204, 22.884], [7.084, -5.904, 25.262], [3.1, -10.294, 25.262], [12.154, -7.158, 25.262], [8.17, -11.549, 25.262], [4.549, -5.276, 25.262], [10.705, -12.176, 25.262], [9.619, -6.531, 25.262], [5.635, -10.922, 25.262], [5.092, -8.099, 25.262], [1.108, -12.49, 25.262], [10.162, -9.354, 25.262], [6.178, -13.744, 25.262], [3.643, -13.117, 25.262], [2.557, -7.472, 25.262], [8.713, -14.372, 25.262], [7.627, -8.726, 25.262], [2.134, -13.64, 27.577], [11.188, -10.504, 27.577], [7.204, -14.894, 27.577], [6.118, -9.249, 27.577], [4.669, -14.267, 27.577], [3.583, -8.622, 27.577], [9.74, -15.522, 27.577], [8.653, -9.876, 27.577], [4.126, -11.444, 27.577], [3.04, -5.799, 27.577], [9.196, -12.699, 27.577], [8.11, -7.054, 27.577], [5.575, -6.426, 27.577], [1.591, -10.817, 27.577], [10.645, -7.681, 27.577], [6.661, -12.072, 27.577]]}, "structure_relaxed_by_DFT": {"cell_angstrom": [[-2.897, -10.036, 0.0], [10.14, -2.509, 0.0], [0.0, 0.0, 33.077]], "elements": ["Re", "Re", "Re", "Re", "Re", "Re", "Re", "Re", "Re", "Re", "Re", "Re", "Re", "Re", "Re", "B", "B", "B", "B", "B", "B", "B", "B", "B", "B", "B", "B", "B", "B", "B", "B", "B", "B", "B", "B", "B", "B", "B", "B", "B", "B", "B", "B", "B", "B", "Re", "Re", "Re", "Re", "Re", "Re", "Re", "Re", "Re", "Re", "Re", "Re", "Re", "Re", "Re", "B", "B", "B", "B", "B", "B", "B", "B", "B", "B", "B", "B", "B", "B", "B", "B", "B", "B", "B", "B", "B", "B", "B", "B", "B", "B", "B", "B", "B", "B", "Re", "Re", "Re", "Re", "Re", "Re", "Re", "Re", "Re", "Re", "Re", "Re", "Re", "Re", "Re", "B", "B", "B", "B", "B", "B", "B", "B", "B", "B", "B", "B", "B", "B", "B", "B", "B", "B", "B", "B", "B", "B", "B", "B", "B", "B", "B", "B", "B", "B", "Re", "Re", "Re", "Re", "Re", "Re", "Re", "Re", "Re", "Re", "Re", "Re", "Re", "Re", "Re", "B", "B", "B", "B", "B", "B", "B", "B", "B", "B", "B", "B", "B", "B", "B", "B", "B", "B", "B", "B", "B", "B", "B", "B", "B", "B", "B", "B", "B", "B", "Pt", "Pt", "Pt", "Pt", "Pt", "Pt", "Pt", "Pt", "Pt", "Pt", "Pt", "Pt", "Sn", "Sn", "Sn", "Sn", "Pt", "Pt", "Pt", "Pt", "Pt", "Pt", "Pt", "Pt", "Pt", "Pt", "Pt", "Pt", "Sn", "Sn", "Sn", "Sn", "Pt", "Pt", "Pt", "Pt", "Pt", "Pt", "Pt", "Pt", "Pt", "Pt", "Pt", "Pt", "Sn", "Sn", "Sn", "Sn", "Pt", "Pt", "Pt", "Pt", "Pt", "Pt", "Pt", "Pt", "Pt", "Pt", "Pt", "Pt", "Sn", "Sn", "Sn", "Sn"], "positions_angstrom": [[4.346, -9.2, 5.5], [1.448, -9.2, 5.5], [-1.449, -9.2, 5.5], [5.794, -6.691, 5.5], [2.897, -6.691, 5.5], [-0.0, -6.691, 5.5], [7.243, -9.2, 5.5], [7.243, -4.182, 5.5], [4.346, -4.182, 5.5], [1.448, -4.182, 5.5], [8.692, -6.691, 5.5], [5.794, -1.673, 5.5], [2.897, -1.673, 5.5], [-0.0, -1.673, 5.5], [5.794, -11.709, 5.5], [2.897, -8.364, 6.897], [-0.0, -8.364, 6.897], [7.243, -10.873, 6.897], [4.346, -5.854, 6.897], [1.449, -5.854, 6.897], [-1.449, -5.854, 6.897], [5.794, -8.364, 6.897], [5.794, -3.345, 6.897], [2.897, -3.345, 6.897], [-0.0, -3.345, 6.897], [7.243, -5.854, 6.897], [1.449, -10.873, 6.897], [1.449, -0.836, 6.897], [8.692, -3.345, 6.897], [4.346, -10.873, 6.897], [4.346, -9.2, 7.626], [1.448, -9.2, 7.626], [-1.449, -9.2, 7.626], [5.794, -6.691, 7.626], [2.897, -6.691, 7.626], [-0.0, -6.691, 7.626], [7.243, -9.2, 7.626], [7.243, -4.182, 7.626], [4.346, -4.182, 7.626], [1.448, -4.182, 7.626], [8.692, -6.691, 7.626], [5.794, -1.673, 7.626], [2.897, -1.673, 7.626], [-0.0, -1.673, 7.626], [5.794, -11.709, 7.626], [2.897, -8.364, 9.138], [-0.0, -8.364, 9.138], [7.243, -10.873, 9.138], [4.346, -5.854, 9.138], [1.449, -5.854, 9.138], [-1.449, -5.854, 9.138], [5.794, -8.364, 9.138], [5.794, -3.345, 9.138], [2.897, -3.345, 9.138], [-0.0, -3.345, 9.138], [7.243, -5.854, 9.138], [1.449, -10.873, 9.138], [1.449, -0.836, 9.138], [8.692, -3.345, 9.138], [4.346, -10.873, 9.138], [4.346, -9.2, 10.646], [1.449, -9.2, 10.646], [-1.449, -9.2, 10.646], [5.794, -6.691, 10.646], [2.897, -6.691, 10.646], [0.0, -6.691, 10.646], [7.243, -9.2, 10.646], [7.243, -4.182, 10.646], [4.346, -4.182, 10.646], [1.449, -4.182, 10.646], [8.692, -6.691, 10.646], [5.794, -1.673, 10.646], [2.897, -1.673, 10.646], [0.0, -1.673, 10.646], [5.794, -11.709, 10.646], [2.897, -8.364, 11.371], [0.0, -8.364, 11.371], [7.243, -10.873, 11.371], [4.346, -5.854, 11.371], [1.449, -5.854, 11.371], [-1.449, -5.854, 11.371], [5.794, -8.364, 11.371], [5.794, -3.345, 11.371], [2.897, -3.345, 11.371], [0.0, -3.345, 11.371], [7.243, -5.854, 11.371], [1.449, -10.873, 11.371], [1.449, -0.836, 11.371], [8.692, -3.345, 11.371], [4.346, -10.873, 11.371], [4.349, -9.201, 12.86], [1.446, -9.2, 12.865], [-1.446, -9.199, 12.865], [5.798, -6.69, 12.856], [2.9, -6.689, 12.856], [0.001, -6.696, 12.861], [7.244, -9.202, 12.857], [7.248, -4.182, 12.863], [4.346, -4.18, 12.863], [1.452, -4.181, 12.861], [8.694, -6.686, 12.86], [5.794, -1.671, 12.864], [2.901, -1.673, 12.867], [-0.001, -1.675, 12.865], [5.795, -11.709, 12.864], [2.897, -8.365, 14.369], [-0.002, -8.368, 14.385], [7.245, -10.878, 14.374], [4.352, -5.851, 14.372], [1.45, -5.854, 14.367], [-1.446, -5.857, 14.374], [5.796, -8.362, 14.365], [5.798, -3.341, 14.378], [2.898, -3.347, 14.376], [0.001, -3.344, 14.378], [7.249, -5.855, 14.368], [1.45, -10.873, 14.39], [1.452, -0.839, 14.382], [8.694, -3.348, 14.38], [4.35, -10.876, 14.374], [4.348, -9.202, 15.058], [1.446, -9.203, 15.074], [-1.446, -9.208, 15.078], [5.796, -6.688, 15.079], [2.905, -6.685, 15.057], [0.0, -6.698, 15.071], [7.24, -9.205, 15.056], [7.248, -4.185, 15.061], [4.352, -4.179, 15.064], [1.454, -4.186, 15.079], [8.701, -6.69, 15.07], [5.792, -1.665, 15.085], [2.905, -1.672, 15.084], [0.0, -1.668, 15.068], [5.805, -11.708, 15.084], [2.892, -8.351, 16.571], [-0.004, -8.376, 16.6], [7.27, -10.855, 16.569], [4.328, -5.843, 16.57], [1.459, -5.887, 16.555], [-1.468, -5.877, 16.578], [5.8, -8.383, 16.56], [5.809, -3.349, 16.595], [2.917, -3.336, 16.578], [0.012, -3.32, 16.586], [7.257, -5.842, 16.562], [1.444, -10.867, 16.593], [1.44, -0.861, 16.59], [8.694, -3.363, 16.599], [4.336, -10.873, 16.567], [2.936, -10.006, 18.317], [-0.032, -10.038, 18.315], [-2.927, -10.067, 18.146], [4.353, -7.516, 18.29], [1.457, -7.523, 18.316], [-1.456, -7.518, 18.4], [5.77, -10.029, 18.593], [5.836, -5.024, 18.355], [2.925, -4.984, 18.662], [0.016, -5.005, 18.119], [7.255, -7.512, 18.339], [4.358, -2.543, 18.263], [1.424, -2.537, 18.291], [8.63, -5.094, 18.937], [7.276, -2.496, 18.288], [1.446, -9.203, 18.128], [-1.484, -9.212, 18.229], [5.816, -11.646, 18.084], [2.911, -6.652, 18.144], [-0.005, -6.684, 18.143], [7.218, -9.198, 18.126], [4.366, -9.183, 17.998], [4.361, -4.212, 18.07], [1.507, -4.248, 18.087], [8.699, -6.645, 18.069], [5.799, -6.695, 18.063], [2.887, -1.696, 18.236], [-0.091, -1.733, 18.24], [7.311, -4.212, 18.118], [5.81, -1.67, 18.254], [1.45, -14.064, 20.245], [11.727, -11.163, 20.239], [6.857, -14.392, 20.562], [6.941, -9.26, 20.332], [4.113, -14.638, 20.291], [4.224, -9.316, 20.149], [9.39, -14.916, 20.373], [9.62, -9.425, 20.336], [3.732, -12.052, 20.388], [2.962, -6.409, 20.358], [9.033, -12.19, 20.385], [8.45, -6.928, 20.223], [5.585, -6.849, 20.661], [1.408, -11.1, 20.867], [11.091, -7.215, 20.701], [6.36, -11.778, 20.698], [3.993, -6.862, 22.928], [10.091, -13.438, 23.013], [9.194, -7.639, 22.748], [4.98, -12.345, 22.969], [6.602, -7.409, 23.033], [2.452, -11.914, 23.062], [11.607, -8.686, 22.939], [7.578, -12.83, 22.887], [5.982, -4.715, 22.819], [1.962, -8.987, 22.931], [11.227, -5.548, 22.92], [7.069, -10.106, 23.007], [4.5, -9.598, 22.846], [3.48, -4.034, 22.916], [9.606, -10.653, 22.776], [8.562, -5.045, 22.946], [7.007, -5.736, 25.292], [3.024, -10.127, 25.292], [12.077, -6.991, 25.292], [8.094, -11.382, 25.292], [4.472, -5.109, 25.292], [10.629, -12.009, 25.292], [9.542, -6.363, 25.292], [5.559, -10.754, 25.292], [5.015, -7.932, 25.292], [1.032, -12.322, 25.292], [10.086, -9.186, 25.292], [6.102, -13.577, 25.292], [3.567, -12.95, 25.292], [2.48, -7.304, 25.292], [8.637, -14.204, 25.292], [7.55, -8.559, 25.292], [2.058, -13.472, 27.607], [11.112, -10.336, 27.607], [7.128, -14.727, 27.607], [6.042, -9.082, 27.607], [4.593, -14.1, 27.607], [3.506, -8.454, 27.607], [9.663, -15.354, 27.607], [8.577, -9.709, 27.607], [4.05, -11.277, 27.607], [2.963, -5.632, 27.607], [9.12, -12.532, 27.607], [8.033, -6.886, 27.607], [5.498, -6.259, 27.607], [1.514, -10.65, 27.607], [10.568, -7.513, 27.607], [6.585, -11.904, 27.607]]}, "notes_on_the_results": {"warnings": ["The first layer's atoms have moved sideways against one another by 0.7 Å in rms, so that layer has turned or rearranged under the rest of the film, and the results are for that structure. In PET-MAD this placing takes 1.64 J/m² to part, against a median of 1.63 for all 16.", "The ceramic's top, from which the height is taken, is at its highest B, and 0.68 Å above the bare face's. Of the atoms in its outer 1 Å, 5 of 30 B have risen by 0.11 to 0.68 Å and 7 of 30 B have sunk by 0.11 to 0.20 Å. The rest have kept their heights within 0.1 Å."]}, "run_times": ["search of a film's placings with PET-MAD (244 atoms): 567 s on 16 vCPUs (AMD EPYC).", "r²SCAN+rVV10 relaxation of a slab (244 atoms): 1,415 s on 60 vCPUs (AMD EPYC).", "r²SCAN+rVV10 relaxation of a slab, 5 runs (64 to 180 atoms): 154 to 1,793 s each on 16 vCPUs (AMD EPYC, Intel Xeon)."]}